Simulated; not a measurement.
{"formula": "CaAl3AmO7", "space_group": "P2_1", "property": "magnetic ground state among collinear orders", "method": {"name": "r²SCAN", "program": "dft", "known_error": "On compounds of Ce, Yb and the actinides in our tests, it told rightly whether a magnet has a net moment or is an antiferromagnet in 29 of 41, and gave moments to 30 of 43 that have no magnetic order."}, "notes": ["The moments are spins alone, and a site's is that within a sphere whose radius is about 0.4 of its atom's shortest bond.", "The values with spin–orbit coupling rest on a further run, with no atom moved and the spins started along c. All the others leave it out.", "Nearly all the compounds of Am from which the hull is built are copies of like elements' compounds, so a missing competing phase is likelier than usual.", "A partly filled 5f shell has several states in r²SCAN, and a calculation can end in one that is up to 0.1 eV per atom above the lowest, with another gap and another ranking of the magnetic orders. In our tests against measurement, r²SCAN bound trivalent americium too weakly, by about 0.8 eV for each Am atom, and tetravalent by 0.4. So it can make americium divalent where it really isn't.", "The moments on americium are the spins alone, without the orbital moment. In trivalent americium, the usual kind, the orbital moment cancels the spin, so americium may really have no moment.", "r²SCAN puts the filled 5f levels of americium too high and the empty ones too low, so the real gap may be much wider than r²SCAN's, as it was by 1.5 to 2 eV in our tests of three dioxides.", "With spin–orbit coupling a gap in r²SCAN is usually too narrow, so it needn't be nearer the real one than the gap without."], "caution": "Some of these results are doubtful; see the notes after them.", "structure": {"cell": {"a": 5.119, "b": 7.744, "c": 7.752, "beta": 89.94}, "sites": [["Ca", "2a", 0.0231, 0, 0.4214], ["Al", "2a", 0.4566, 0.486, 0.8895], ["Al", "2a", 0.4641, 0.1985, 0.6029], ["Al", "2a", 0.4981, 0.3415, 0.2418], ["Am", "2a", 0.0047, 0.6807, 0.0933], ["O", "2a", 0.1978, 0.6972, 0.3814], ["O", "2a", 0.2048, 0.9794, 0.1009], ["O", "2a", 0.2886, 0.4204, 0.0797], ["O", "2a", 0.3064, 0.6874, 0.8615], ["O", "2a", 0.307, 0.0086, 0.676], ["O", "2a", 0.3161, 0.3554, 0.7331], ["O", "2a", 0.3215, 0.2349, 0.4016]], "relaxed_in": "r²SCAN", "starting_structure": "a guess, made by putting other elements into another crystal's structure, with its cell estimated from like compounds, by learned potentials and a fit to DFT's volumes"}, "values": {"magnetic_order": "ferromagnetic", "kind_of_order_is_decided_in_this_method": false, "net_moment_μB_per_formula_unit": 6.0, "magnetisation_T": 0.46, "site_moments_μB": {"Am": 5.48}, "with_spin_orbit": {"sizes_of_spin_moments_μB": {"Am": 5.29}, "net_spin_moment_μB_per_formula_unit": 5.84}, "without_it_on_the_same_k_points": {"sizes_of_spin_moments_μB": {"Am": 5.48}, "net_spin_moment_μB_per_formula_unit": 6.0}, "list_of_orders": [{"order": "parallel spins", "energy_meV_per_magnetic_atom": 0}, {"order": "spins opposed in none of the Am–Am pairs at 4.13 Å, all at 5.12 Å and none at 7.40 Å", "energy_meV_per_magnetic_atom": 0.1}, {"order": "spins opposed in none of the Am–Am pairs at 4.13 Å, all at 5.12 Å and all at 7.40 Å", "energy_meV_per_magnetic_atom": 0.1}, {"order": "spins opposed in none of the Am–Am pairs at 4.13 Å, none at 5.12 Å and all at 7.40 Å", "energy_meV_per_magnetic_atom": 0.2}, {"order": "spins opposed in all of the Am–Am pairs at 4.13 Å, all at 5.12 Å and none at 7.40 Å", "energy_meV_per_magnetic_atom": 2.0}]}, "ground_state": {"method": "r²SCAN", "program": "dft", "energy_above_hull_meV_per_atom": 20}, "notes_on_the_results": {"notes": ["By their coarse meshes of k-points, the list's energies can be several meV off.", "The magnetic order is undecided, since the lowest states are too close to rank with confidence. One of them has opposed spins and no net moment, and the values are for another.", "No state is clearly lower than this one, of those found from ten collinear starts. The list's distances and energies, per Am, are from rougher runs with fewer k-points, on the structure relaxed from parallel spins. With the full k-points, and relaxed only where that promised a gain, the best other state lies 0.1 meV per Am lower. That is so slight that parallel spins are shown by convention. In the rougher runs, an opposed order at +2.1 meV per Am has a gap in r²SCAN that is 0.11 eV wider than parallel spins'. The list leaves out further states, from +1.1 up."]}}